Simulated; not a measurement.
{"formula": "Y2Si2O7", "space_group": "P-1", "property": "surface energy and band edges", "of": {"face": "(0 0 1)", "termination": "O, with O at 0.51 Å, O at 0.78 Å and Si at 1.01 Å beneath it as cut"}, "method": {"name": "r²SCAN on a slab, with HSE06 for the band edges that are marked so", "program": "dft", "known_error": "In our tests on ten faces, ionisation energies were on average 0.4 eV off in HSE06 and 0.8 in r²SCAN, and up to 1.1 and 1.7 too low (MgO), and seven faces' affinities 0.3 and 0.4 eV off on average, and up to 0.9 and 1.2; the surface energy is untested."}, "notes": ["The cut parts groups that share a corner in the crystal, and leaves the bridging O on only one of them. Such a face may bond again in a way that wasn't found, and lie much lower.", "The band edges are the crystal's own, and leave out the face's states in the gap.", "The cut breaks 9.1 Y–O (2.26 to 2.76 Å) and 4.6 Si–O (1.65 Å) bonds per nm², for the two new faces together.", "The slab is bare and stoichiometric. A learned potential (PET-OMat) chose its cut and starting positions, from which r²SCAN relaxed it, with its middle held. A reconstruction may have been missed.", "The remaining notes are on the crystal's structure and ground state.", "A real form can lie above another if it is made at high pressure or temperature. DFT can also misrank two forms, as r²SCAN puts rutile above anatase, and hcp Co above bcc.", "The gap in r²SCAN is typically 20 to 30% too narrow, by our tests."], "caution": "Some of these results are doubtful; see the notes after them.", "values": {"surface_energy_J_per_m2": 1.07, "ionisation_energy_eV": 7.25, "electron_affinity_eV": 1.79, "ionisation_energy_hse06_eV": 8.06, "electron_affinity_hse06_eV": 1.52, "gap_at_face_eV": 5.12, "filled_surface_states_above_valence_top_eV": 0.35, "tensile_surface_stress_averaged_over_directions_N_per_m": -0.2, "outer_atoms_move_out_from_slab_middle_A": {"O": -0.38}}, "structure": {"cell": {"a": 6.608, "b": 6.637, "c": 12.031, "alpha": 94.32, "beta": 91.03, "gamma": 91.83}, "sites": [["Y", "2i", 0.0496, 0.328, 0.1155], ["Y", "2i", 0.1168, 0.0909, 0.3584], ["Y", "2i", 0.3278, 0.8264, 0.1086], ["Y", "2i", 0.3693, 0.219, 0.6332], ["Si", "2i", 0.1442, 0.6262, 0.3808], ["Si", "2i", 0.1549, 0.1486, 0.8844], ["Si", "2i", 0.3775, 0.7251, 0.5947], ["Si", "2i", 0.4882, 0.6659, 0.8247], ["O", "2i", -0.0001, 0.6671, 0.0816], ["O", "2i", 0.0026, 0.9858, 0.8145], ["O", "2i", 0.0372, 0.2283, 0.5753], ["O", "2i", 0.0738, 0.4176, 0.3122], ["O", "2i", 0.2274, 0.9041, 0.6233], ["O", "2i", 0.2318, 0.0841, 0.0041], ["O", "2i", 0.288, 0.7811, 0.3136], ["O", "2i", 0.2863, 0.5741, 0.4897], ["O", "2i", 0.3003, 0.7058, 0.9057], ["O", "2i", 0.3478, 0.212, 0.8141], ["O", "2i", 0.3548, 0.488, 0.1261], ["O", "2i", 0.3823, 0.1373, 0.2114], ["O", "2i", 0.402, 0.569, 0.6947], ["O", "2i", 0.4142, 0.1732, 0.447]], "relaxed_in": "r²SCAN", "starting_structure": "a measured one from the Crystallography Open Database", "slab": {"atoms": 88, "thickness_A": 24.0, "surface_cell": {"a": 6.61, "b": 6.64, "gamma": 91.8}}}, "ground_state": {"method": "r²SCAN", "program": "dft", "energy_above_hull_meV_per_atom": 7, "magnetic_order": "none"}, "notes_on_the_results": {"notes": ["Relaxing forms new Si–O bonds of 1.73 Å in place of severed ones.", "It moves Si atoms by up to 1.1 Å, so the values are of a face that has rearranged, and may no longer end as it was cut.", "The surface stress isn't converged with thickness: a thinner slab gives 0.2 N/m.", "Another cut of this face gives 0.88 J/m², as the mean of its two sides.", "The remaining notes are on the crystal's structure and ground state.", "The crystal lies 7 meV per atom above another structure of this formula, a measured one (COD 2013549) in space group C2/m."]}, "run_times": {"this_property": ["The learned potential PET-OMat, first guess at the structure, which DFT may not use (44 atoms): 21 s on 4 vCPUs (AMD EPYC).", "The learned potential PET-OMat, screening and relaxations of candidate slabs, 4 runs: from 5.2 min (at most 128 atoms, 1 face) to 19 min (at most 200 atoms, 6 faces) on 16 vCPUs (AMD EPYC), summing to 49 min.", "r²SCAN relaxation in a fixed cell, 10 runs (cell with vacuum): from 21 s (44 atoms, 9 k-points, 6 steps) to 76 s (132 atoms, 6 k-points, 7 steps) on 16 vCPUs (AMD EPYC), summing to 8.0 min.", "r²SCAN single point, 17 runs: from 13 s (88 atoms, 2 k-points, cell with vacuum) to 76 s (132 atoms, 8 k-points, cell with vacuum) on 16 vCPUs, summing to 9.6 min.", "r²SCAN single point, 2 runs (44 atoms, 4 k-points, cell with vacuum): 25 to 27 s each on 4 vCPUs (AMD EPYC).", "r²SCAN single point with band energies, 7 runs: from 7 s (44 atoms, 12 k-points, bands at 1 k-point) to 2.1 min (132 atoms, 8 k-points, bands at 17 k-points, cell with vacuum) on 16 vCPUs (AMD EPYC), summing to 8.2 min.", "HSE06 single point with band energies (44 atoms, 12 k-points, bands at 1 k-point): 36 s on 16 vCPUs (AMD EPYC).", "HSE06 single point, 5 runs (cell with vacuum): from 33 s (44 atoms, 4 k-points) to 66 s (88 atoms, 2 k-points) on 16 vCPUs, summing to 4.4 min.", "Together these used 21 vCPU-hours.", "These runs were for 5 cuts of its faces together."]}}